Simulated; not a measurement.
{"formula": "Li2HoIO6", "space_group": "R-3", "property": "effective masses", "method": {"name": "r²SCAN without spin–orbit coupling or phonons, as the bare bands' conductivity masses, averaged over each edge's carriers at 300 K", "program": "Our DFT code and BoltzTraP2 26.3.1"}, "notes": ["A carrier's mass is the harmonic mean over directions.", "The distance to the next band is the least at one k-point, among the states within 0.1 eV of the edge.", "Real 4f levels, which are left out, can lie within the gap, and then take the place of a band edge.", "Coordinates of k are in the reciprocal axes of the conventional cell.", "The remaining notes are on the crystal's structure and ground state.", "Ho is calculated as trivalent, with its 4f electrons held in the core, so their moment and levels are left out. Its PAW file is pslibrary's, regenerated with an added f projector that was set by agreement with VASP.", "The gap in r²SCAN is usually too narrow, but the 4f levels that are left out, above all Pr's and Tb's, can really lie inside a wide gap, and make the real one narrower still.", "The ground state's values with spin–orbit coupling are our DFT code's without it, plus the changes that VASP finds in r²SCAN, since our DFT code can't add it with our PAW files that hold 4f electrons in the core."], "caution": "Some of these results are doubtful; see the notes after them.", "values": {"electron_mass_mₑ": 0.99, "electron_masses_by_direction_mₑ": {"in the ab plane": 1.2, "along c": 0.74}, "electron_density_of_states_mass_mₑ": 2.2, "effective_density_of_conduction_states_at_300_K_per_cm3": 7.9e+19, "conduction_bottom_at": "zone-boundary point k = (0, 0.5, 1)", "distance_to_the_next_conduction_band_eV": 3.48, "hole_mass_mₑ": 4.8, "hole_masses_by_direction_mₑ": {"in the ab plane": 6.1, "along c": 3.4}, "hole_density_of_states_mass_mₑ": 13, "effective_density_of_valence_states_at_300_K_per_cm3": 1.2e+21, "valence_top_at": "zone-boundary point k = (0.5, 0, 0.5)", "distance_to_the_next_valence_band_eV": 0.0}, "structure": {"cell": {"a": 5.135, "c": 15.036}, "sites": [["Li", "6c", 0, 0, 0.2003], ["Ho", "3a", 0, 0, 0], ["I", "3b", 0, 0, 0.5], ["O", "18f", 0.0217, 0.3773, 0.2373]], "relaxed_in": "r²SCAN", "starting_structure": "a calculated one from the Alexandria database"}, "ground_state": {"method": "r²SCAN", "program": "our DFT code", "energy_above_hull_meV_per_atom": 0, "magnetic_order_without_4f_moments": "none"}, "notes_on_the_results": {"notes": ["A check of the slopes at some points suggests that the interpolation makes the holes about 9% too heavy."], "on_the_method": {"known_error": "We have no test on bands as narrow as its holes', whose masses depend strongly on the functional, and whose real carriers often hop as small polarons."}}, "run_times": {"this_property": ["Our DFT code, r²SCAN single point with band energies (10 atoms, 98 k-points, bands at 78 k-points): 13 s on 4 vCPUs (Intel Xeon).", "Our DFT code, r²SCAN single point with band energies, 4 runs (10 atoms, 98 k-points): from 7 s (bands at 260 k-points) to 11 s (bands at 320 k-points) on 16 vCPUs (Intel Xeon), summing to 36 s.", "BoltzTraP2, band interpolation and Boltzmann transport (10 atoms, 5 bands, 596 irreducible k-points): 9 s on 4 vCPUs (AMD EPYC).", "Together these used 11 vCPU-minutes."]}}